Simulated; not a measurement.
{"material": "amorphous Zn₀.₉Si₀.₁O₁.₁ on 4H-SiC", "family": "amorphous insulators on GaN and silicon carbide", "design": {"channel": "4H-SiC", "host": "Zn", "guest": "Si", "share": 0.1, "nitrogen": 0}, "what": "one cell of amorphous Zn₀.₉Si₀.₁O₁.₁", "formula": "Zn58O72Si7", "method": "Quenched from the melt with the learned potential PET-MAD, which also gave the vibrations, and relaxed with its cell in r²SCAN (our DFT code). The gap with vibrations is from one snapshot, so its difference from the gap at rest is noisy. A gap is at Γ. It passes over one filled level for every 20 anions, and up to as many empty ones that are spread over fewer than ten atoms. The optical permittivity is from r²SCAN in VASP.", "check_against_measurements": {"summary": "Barriers for holes were compared with 18 photoemission values from three groups, mostly of simple oxides on GaN. A change of insulator within one group's values was 0.63 eV off, against 1.03 eV for predicting no change, but among the metal oxides alone it was hardly better than predicting no change. Barriers for electrons failed the same check (1.6 eV off, no better than no change), and oxynitrides, the interface's own dipole and the other properties are unchecked.", "properties": {"barrier for holes": {"bar": "missed, with an error in a change of 0.63 eV, where 0.5 was allowed and predicting no change gives 1.03", "least_change_taken_as_resolved": "0.65 eV"}}, "failed": {"barrier for electrons": "an error in a change of 1.63 eV, against a bar of 0.50 and 1.60 for predicting no change"}}, "known_limit": "Against 12 measured cases on GaN and SiC, ten of this method's conduction edges were within about 0.8 eV, as often high as low. MgO's was about 3 eV too low, and that of an oxide of Al and Ti 1.5 eV too high. So a change in the barrier for electrons between insulators was no better than predicting none.", "caveats": ["By our own rule, a cell is partly crystallised if its cations' strongest Bragg peak is over half a perfect crystal's. Glassy ones have 0.15 to 0.4 of it, and some lie between.", "The hybrid's gaps of these glasses can miss those of real films by about 2 eV either way. Silica's is 9.9 eV against a measured 8.9 (Afanas'ev and Stesmans, 2000), and MgO's barriers on GaN are 2.3 eV for holes and 0.1 for electrons, against a measured 1.2 and 2.8 (Supardan and colleagues, 2019)."], "quench_ps": 15.9, "partly_crystallised": false, "density_g_cm3": 5.018, "optical_permittivity_zz": 3.805, "gap_ev": {"r2scan": 1.667, "hse06": 2.907, "dielectric_dependent_pbe0": 3.76, "dielectric_dependent_pbe0_with_vibrations": 3.436}, "cations": {"Si": {"anions_around": 4.0, "median_bond_angstrom": 1.633}, "Zn": {"anions_around": 3.931, "median_bond_angstrom": 1.979}}, "largest_force_left_ev_angstrom": 0.062, "structure_from_learned_potential": {"lattice_angstrom": [[11.951, 0.0, 0.0], [0.0, 11.951, 0.0], [0.0, 0.0, 11.951]], "sites_fractional": [["O", 0.6843, 0.4475, 0.1753], ["Zn", 0.0171, 0.5473, 0.6012], ["O", 0.4639, 0.8605, 0.9616], ["Zn", 0.7179, 0.287, 0.7995], ["O", 0.9252, 0.0894, 0.3512], ["O", 0.1529, 0.5353, 0.5119], ["O", 0.3446, 0.6337, 0.0871], ["O", 0.2599, 0.9316, 0.7639], ["O", 0.799, 0.5182, 0.9511], ["O", 0.1741, 0.9443, 0.9556], ["Zn", 0.6206, 0.3675, 0.5978], ["O", 0.1577, 0.7273, 0.3935], ["Zn", 0.4077, 0.9121, 0.6691], ["Zn", 0.7749, 0.8088, 0.352], ["Si", 0.1408, 0.5931, 0.3873], ["Zn", 0.6077, 0.6503, 0.4766], ["O", 0.8615, 0.6679, 0.1365], ["Zn", 0.3109, 0.8586, 0.914], ["O", 0.6686, 0.0149, 0.0688], ["Zn", 0.7514, 0.1286, 0.9983], ["O", 0.1688, 0.6924, 0.7103], ["Zn", 0.5999, 0.2114, 0.4159], ["Zn", 0.877, 0.6036, 0.434], ["O", 0.5459, 0.801, 0.4439], ["Zn", 0.6151, 0.8997, 0.5467], ["Zn", 0.0488, 0.8686, 0.0289], ["Zn", 0.4833, 0.4532, 0.3966], ["O", 0.6114, 0.0605, 0.5398], ["Zn", 0.7666, 0.8708, 0.0964], ["O", 0.2613, 0.356, 0.9742], ["Zn", 0.0032, 0.2196, 0.4081], ["Zn", 0.8003, 0.042, 0.4539], ["O", 0.481, 0.9824, 0.2072], ["O", 0.9219, 0.9206, 0.1127], ["O", 0.6823, 0.27, 0.9534], ["O", 0.0827, 0.922, 0.5563], ["Zn", 0.1935, 0.8351, 0.6362], ["O", 0.6759, 0.8524, 0.235], ["Zn", 0.3857, 0.7551, 0.4646], ["Zn", 0.8286, 0.1967, 0.2565], ["O", 0.0832, 0.5712, 0.967], ["O", 0.2476, 0.135, 0.8637], ["Zn", 0.7379, 0.604, 0.2102], ["O", 0.9453, 0.6974, 0.5534], ["O", 0.4478, 0.0684, 0.6989], ["O", 0.4757, 0.4959, 0.2407], ["O", 0.7219, 0.8006, 0.9476], ["O", 0.4469, 0.1396, 0.9808], ["O", 0.9375, 0.8247, 0.3296], ["O", 0.5939, 0.6286, 0.1011], ["Zn", 0.2848, 0.3814, 0.817], ["Zn", 0.4048, 0.1637, 0.8204], ["O", 0.8634, 0.0828, 0.6136], ["Zn", 0.9871, 0.726, 0.2115], ["Zn", 0.1502, 0.237, 0.6315], ["Zn", 0.7907, 0.5283, 0.6867], ["Zn", 0.0248, 0.8057, 0.4618], ["O", 0.9965, 0.2504, 0.5645], ["Si", 0.1834, 0.0189, 0.8396], ["Si", 0.5615, 0.497, 0.1346], ["Zn", 0.5278, 0.4656, 0.8393], ["O", 0.7059, 0.1228, 0.3316], ["Zn", 0.4024, 0.1112, 0.25], ["O", 0.8473, 0.8833, 0.7227], ["Zn", 0.9745, 0.9671, 0.6613], ["O", 0.2331, 0.1477, 0.5363], ["O", 0.5739, 0.8682, 0.7094], ["O", 0.3669, 0.768, 0.2968], ["Si", 0.5582, 0.1271, 0.6447], ["Si", 0.9809, 0.259, 0.0698], ["O", 0.2302, 0.5297, 0.3059], ["O", 0.3219, 0.5279, 0.7317], ["O", 0.7656, 0.2649, 0.5547], ["Zn", 0.1371, 0.43, 0.0164], ["Zn", 0.6423, 0.0179, 0.2315], ["O", 0.9949, 0.2755, 0.9341], ["Zn", 0.5536, 0.6973, 0.7106], ["Zn", 0.0473, 0.6536, 0.819], ["O", 0.7351, 0.6427, 0.3686], ["O", 0.878, 0.2623, 0.7487], ["O", 0.4436, 0.3265, 0.8229], ["O", 0.1283, 0.7688, 0.1418], ["O", 0.6518, 0.1423, 0.7437], ["O", 0.513, 0.2463, 0.5971], ["Zn", 0.2838, 0.2027, 0.0173], ["Zn", 0.4564, 0.6816, 0.9896], ["O", 0.29, 0.1808, 0.1716], ["Zn", 0.9562, 0.1416, 0.8551], ["O", 0.3507, 0.3841, 0.4722], ["Zn", 0.6917, 0.6366, 0.9583], ["Zn", 0.2454, 0.369, 0.3571], ["O", 0.6223, 0.3826, 0.4373], ["Zn", 0.518, 0.2815, 0.9787], ["Zn", 0.5149, 0.8354, 0.2803], ["Zn", 0.3587, 0.6139, 0.2413], ["Zn", 0.0013, 0.3806, 0.7985], ["Zn", 0.371, 0.2218, 0.5069], ["O", 0.522, 0.4352, 0.0209], ["O", 0.0176, 0.3836, 0.116], ["Zn", 0.5031, 0.001, 0.0435], ["Si", 0.2959, 0.6597, 0.7569], ["O", 0.6895, 0.6562, 0.6274], ["Zn", 0.9826, 0.9702, 0.2564], ["Zn", 0.219, 0.8332, 0.2677], ["Zn", 0.7584, 0.0211, 0.7386], ["O", 0.7712, 0.8864, 0.4945], ["O", 0.0139, 0.5665, 0.335], ["O", 0.4502, 0.192, 0.3723], ["Zn", 0.3176, 0.5128, 0.5662], ["O", 0.8646, 0.4839, 0.544], ["Zn", 0.759, 0.3883, 0.0397], ["O", 0.0638, 0.0461, 0.7793], ["Zn", 0.9241, 0.6104, 0.9993], ["O", 0.3136, 0.8857, 0.5329], ["Zn", 0.596, 0.8581, 0.8679], ["O", 0.2939, 0.6977, 0.8874], ["O", 0.1472, 0.3505, 0.7352], ["O", 0.8455, 0.2427, 0.0994], ["O", 0.1555, 0.9836, 0.3088], ["Zn", 0.7868, 0.3869, 0.4395], ["O", 0.0453, 0.1521, 0.1155], ["Zn", 0.2055, 0.003, 0.4685], ["O", 0.3901, 0.7323, 0.6895], ["O", 0.12, 0.2871, 0.3204], ["O", 0.665, 0.4289, 0.7365], ["Si", 0.8755, 0.2201, 0.6175], ["O", 0.8358, 0.0415, 0.8873], ["O", 0.5507, 0.6265, 0.861], ["Zn", 0.1528, 0.1378, 0.2346], ["Zn", 0.8109, 0.7714, 0.6119], ["O", 0.9765, 0.7618, 0.9177], ["O", 0.4466, 0.5948, 0.4875], ["Zn", 0.8613, 0.8685, 0.8854], ["Zn", 0.0104, 0.4125, 0.2734], ["O", 0.9544, 0.5308, 0.7511], ["O", 0.8873, 0.328, 0.3334], ["Zn", 0.2002, 0.6598, 0.0376]]}, "structure_after_r2scan": {"lattice_angstrom": [[11.857, 0.037, -0.032], [0.037, 11.723, 0.01], [-0.032, 0.01, 12.238]], "sites_fractional": [["O", 0.6871, 0.4468, 0.1746], ["Zn", 0.0202, 0.5485, 0.6017], ["O", 0.465, 0.8596, 0.9586], ["Zn", 0.716, 0.2873, 0.8002], ["O", 0.9298, 0.0926, 0.3534], ["O", 0.1542, 0.5368, 0.51], ["O", 0.3429, 0.642, 0.088], ["O", 0.2583, 0.9299, 0.7639], ["O", 0.8024, 0.5156, 0.9534], ["O", 0.1747, 0.9424, 0.9521], ["Zn", 0.6202, 0.369, 0.596], ["O", 0.159, 0.7293, 0.392], ["Zn", 0.4075, 0.9101, 0.6701], ["Zn", 0.7711, 0.8088, 0.3561], ["Si", 0.141, 0.5927, 0.3867], ["Zn", 0.6091, 0.6496, 0.4768], ["O", 0.8547, 0.6749, 0.1327], ["Zn", 0.3116, 0.8535, 0.9105], ["O", 0.6723, 0.0109, 0.0727], ["Zn", 0.7512, 0.1244, 0.9979], ["O", 0.1687, 0.6909, 0.7117], ["Zn", 0.5998, 0.2065, 0.4193], ["Zn", 0.8811, 0.6034, 0.4338], ["O", 0.5477, 0.8037, 0.4416], ["Zn", 0.6131, 0.9035, 0.5451], ["Zn", 0.05, 0.8749, 0.0281], ["Zn", 0.4813, 0.4543, 0.3941], ["O", 0.6012, 0.0665, 0.5411], ["Zn", 0.7677, 0.8603, 0.0969], ["O", 0.262, 0.3563, 0.9731], ["Zn", 0.0057, 0.2259, 0.4124], ["Zn", 0.8086, 0.042, 0.4531], ["O", 0.4832, 0.9836, 0.2069], ["O", 0.9254, 0.9154, 0.1204], ["O", 0.6845, 0.2689, 0.9513], ["O", 0.0824, 0.9239, 0.5558], ["Zn", 0.1932, 0.8346, 0.6352], ["O", 0.677, 0.8471, 0.2348], ["Zn", 0.3857, 0.7567, 0.4603], ["Zn", 0.8285, 0.1987, 0.2593], ["O", 0.0818, 0.5702, 0.9663], ["O", 0.2469, 0.1358, 0.8659], ["Zn", 0.7377, 0.6058, 0.213], ["O", 0.9481, 0.6992, 0.5511], ["O", 0.4435, 0.0689, 0.7018], ["O", 0.4781, 0.497, 0.2409], ["O", 0.7222, 0.7997, 0.9465], ["O", 0.4476, 0.1365, 0.9829], ["O", 0.9342, 0.8263, 0.332], ["O", 0.5932, 0.6301, 0.1001], ["Zn", 0.2843, 0.3797, 0.819], ["Zn", 0.4062, 0.1586, 0.8264], ["O", 0.8626, 0.0817, 0.6131], ["Zn", 0.9794, 0.7439, 0.203], ["Zn", 0.15, 0.2387, 0.6329], ["Zn", 0.7926, 0.5273, 0.6822], ["Zn", 0.026, 0.8085, 0.4591], ["O", 0.9958, 0.2523, 0.5653], ["Si", 0.1826, 0.0186, 0.839], ["Si", 0.5625, 0.4968, 0.1359], ["Zn", 0.5277, 0.465, 0.8335], ["O", 0.7074, 0.1198, 0.3338], ["Zn", 0.4034, 0.1146, 0.2509], ["O", 0.8489, 0.8795, 0.7221], ["Zn", 0.9759, 0.9657, 0.662], ["O", 0.229, 0.151, 0.5339], ["O", 0.579, 0.8702, 0.7094], ["O", 0.368, 0.768, 0.2973], ["Si", 0.5519, 0.1312, 0.6474], ["Si", 0.9794, 0.2564, 0.0694], ["O", 0.2299, 0.529, 0.3053], ["O", 0.3252, 0.5233, 0.7273], ["O", 0.7641, 0.2662, 0.555], ["Zn", 0.1356, 0.4267, 0.018], ["Zn", 0.6468, 0.0169, 0.2305], ["O", 0.9869, 0.2766, 0.9366], ["Zn", 0.5571, 0.6965, 0.7114], ["Zn", 0.0473, 0.6549, 0.821], ["O", 0.7356, 0.638, 0.3693], ["O", 0.8776, 0.2632, 0.7465], ["O", 0.4454, 0.325, 0.8281], ["O", 0.1279, 0.7711, 0.1408], ["O", 0.65, 0.1424, 0.7413], ["O", 0.5042, 0.2536, 0.6051], ["Zn", 0.2848, 0.2004, 0.0187], ["Zn", 0.4574, 0.6779, 0.9898], ["O", 0.292, 0.1879, 0.1714], ["Zn", 0.9528, 0.1424, 0.8534], ["O", 0.3492, 0.3852, 0.4684], ["Zn", 0.6915, 0.6336, 0.9595], ["Zn", 0.2477, 0.3652, 0.353], ["O", 0.6201, 0.3825, 0.4389], ["Zn", 0.5184, 0.2814, 0.9794], ["Zn", 0.5159, 0.8346, 0.2796], ["Zn", 0.3567, 0.6136, 0.2377], ["Zn", 0.9993, 0.3822, 0.8016], ["Zn", 0.3697, 0.2223, 0.5075], ["O", 0.5205, 0.4345, 0.0259], ["O", 0.0155, 0.3829, 0.1161], ["Zn", 0.5052, 0.9961, 0.0472], ["Si", 0.2972, 0.6564, 0.7565], ["O", 0.6892, 0.6558, 0.6246], ["Zn", 0.9849, 0.9731, 0.2593], ["Zn", 0.2187, 0.832, 0.2653], ["Zn", 0.7561, 0.0179, 0.7353], ["O", 0.7702, 0.8879, 0.4953], ["O", 0.0135, 0.5648, 0.3369], ["O", 0.4483, 0.1911, 0.375], ["Zn", 0.3192, 0.5126, 0.5648], ["O", 0.8669, 0.4835, 0.5441], ["Zn", 0.7598, 0.3861, 0.0408], ["O", 0.0619, 0.0462, 0.7798], ["Zn", 0.9243, 0.6124, 0.0021], ["O", 0.3144, 0.8851, 0.5349], ["Zn", 0.5959, 0.8576, 0.8657], ["O", 0.2951, 0.6894, 0.8853], ["O", 0.1453, 0.349, 0.7391], ["O", 0.8452, 0.237, 0.1032], ["O", 0.1576, 0.9852, 0.3095], ["Zn", 0.785, 0.3895, 0.4399], ["O", 0.0516, 0.1494, 0.1098], ["Zn", 0.2052, 0.0034, 0.4678], ["O", 0.3922, 0.7324, 0.6938], ["O", 0.1191, 0.2854, 0.3179], ["O", 0.665, 0.4302, 0.7331], ["Si", 0.8748, 0.2214, 0.6179], ["O", 0.8323, 0.0392, 0.884], ["O", 0.5523, 0.6257, 0.8609], ["Zn", 0.1547, 0.1392, 0.2327], ["Zn", 0.8122, 0.7709, 0.6096], ["O", 0.9785, 0.7642, 0.9199], ["O", 0.4478, 0.5959, 0.4884], ["Zn", 0.8596, 0.8666, 0.8814], ["Zn", 0.0089, 0.4132, 0.2699], ["O", 0.9551, 0.5342, 0.7486], ["O", 0.8856, 0.3316, 0.3348], ["Zn", 0.1974, 0.6598, 0.037]]}, "run_times": ["r²SCAN and HSE06 on the channel's crystal in our DFT code (8 atoms): 8 s on 16 vCPUs (Intel Xeon).", "melt, quench and vibrations of the glass with PET-MAD, 6 runs (137 atoms): 2,350 to 3,089 s each on 4 vCPUs (AMD EPYC).", "r²SCAN relaxation of the glass in our DFT code, 6 runs (137 atoms): 147 to 1,502 s each on 16 vCPUs (AMD EPYC, Intel Xeon).", "levels of the glass in our DFT code, once with HSE06 and twice with dielectric-dependent PBE0, 6 runs (137 atoms): 474 to 1,198 s each on 16 vCPUs (AMD EPYC, Intel Xeon).", "melt and quench of the insulator on the channel with PET-MAD, 10 runs (308 atoms): 936 to 1,914 s each on 16 vCPUs (AMD EPYC, Intel Xeon).", "r²SCAN relaxation of the stack in our DFT code, 10 runs (404 atoms): 224 to 579 s each on 16 vCPUs (AMD EPYC, Intel Xeon)."]}